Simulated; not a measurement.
{"formula": "Ca2ScO3", "space_group": "Immm", "property": "optical response and colour of a metal", "method": {"name": "r²SCAN", "program": "dft", "known_error": "In our tests on 21 metals, its reflectance near 633 nm missed the measured one by 4 percentage points in the median, but by 19 to 28 in copper, TiN and AuAl₂, and in an earlier test by 38 in VN."}, "notes": ["The spectrum is that of independent particles, without local fields or spin–orbit coupling. The free electrons' damping isn't calculated, but taken as 0.1 eV. The transitions between bands are smeared by 0.1 eV, and their lifetimes, which would smooth peaks and dips, are left out.", "A reflectance is a flat surface's at normal incidence, and the colour is that of its mirror reflection in daylight. They and ε are means over polarisations. The film is free-standing and has that mean ε, and the sunlight is AM1.5G. The sphere is far smaller than the wavelength, and a value for a range is a mean over photon energy. The dip is the lowest clear local minimum from 390 to 750 nm, and its place is only rough.", "The lowest plasmon is taken as the first energy at which ε₁ rises through zero with an ε₂ under 2, or under 5 if that zero is sharp. The strongest peak of energy loss can lie far higher."], "values": {"unscreened_plasma_energy_of_free_electrons_eV": 4.23, "least_unscreened_plasma_energy_over_polarisations_eV": 3.8, "polarisation_of_plasmon_and_onset": "along a", "lowest_plasmon_eV": 2.34, "interband_onset_eV": null, "width_of_clear_window_above_plasmon_eV": 3.11, "reflectance_percent": {"450 nm": 3, "550 nm": 33, "633 nm": 59, "650 nm": 60}, "permittivity_at_633_nm": {"ε1": -1.3, "ε2": 1.2}, "dip_in_reflectance": {"wavelength_nm": 410, "reflectance_percent": 2}, "interband_ε2": {"0.5 eV": 7.6, "0.75 eV": 1.8, "1 eV": 0.49, "1.25 eV": 0.78, "1.5 eV": 0.67, "2 eV": 0.97, "3 eV": 0.48, "5 eV": 0.1}, "plasmonic_quality_−ε1/ε2_at_633_nm": 1.1, "colour_CIELAB": {"L*": 65, "a*": 20, "b*": 71, "C*": 74}, "sunlight_absorbed_by_an_opaque_piece_percent": 42, "daylight_through_a_10_nm_film_percent": 90, "width_of_hyperbolic_range_eV": 0.0, "absorption_of_a_small_sphere_in_water_um2_per_um3": {"400 to 700 nm": 19, "700 to 1350 nm": 47}, "mean_interband_ε2_from_800_to_2500_nm": 1.7}, "structure": {"cell": {"a": 3.271, "b": 4.665, "c": 9.931}, "sites": [["Ca", "4i", 0, 0, 0.3322], ["Sc", "2a", 0, 0, 0], ["O", "2d", 0.5, 0, 0.5], ["O", "4j", 0.5, 0, 0.1519]], "relaxed_in": "r²SCAN", "starting_structure": "a calculated one from the Alexandria database"}, "ground_state": {"method": "r²SCAN", "program": "dft", "energy_above_hull_meV_per_atom": 92, "magnetic_order": "none"}, "notes_on_the_results": {"notes": ["The free electrons' plasma energy is 4.23 eV (4.4 along a, 4.4 along b and 3.8 along c). The plasmon is given for light polarised along a, where the crystal conducts best. With the transitions between bands, the lowest plasmon lies at 2.34 eV, where that polarisation's ε₁ rises through zero and ε₂, with the free electrons' part, is 0.35. By axis, the lowest plasmons are: 2.34 eV along a, 2.28 eV along b and 2.50 eV along c.", "Up to 8 eV, the mean ε₂ of the transitions between bands has a local peak of 1.1 at 1.8 eV. For light polarised along a, the ε₂ of the transitions between bands is already over 1 at 0.3 eV, the lowest energy that is looked at, so no onset is given. But it falls under 1 higher up. Counting only energies below 5 eV, it stays there longest from 0.49 eV, and that stretch ends at 5.45 eV. It stays under 1 from the plasmon up to 5.45 eV, which is a clear window of 3.11 eV.", "At 633 nm, by axis, ε is −1.7 + 0.50i along a, −1.4 + 0.56i along b and −0.83 + 2.7i along c. Depending on the polarisation, it reflects 76% along a, 68% along b and 31% along c, a contrast of 45 points.", "Between 0.5 and 5 eV, a small sphere of it in water absorbs with its most prominent peak at 1.68 eV, where its cross-section for each volume is 160 μm² per μm³ and ε is −3.6 + 0.69i for the polarisation that absorbs most. The sphere's plasmon needs ε₁ near −3.5 and a small ε₂.", "From 2.28 eV to 2.50 eV, ε₁ is negative for one polarisation and positive for another. But to count as hyperbolic it has to be larger in size than ε₂ in both, and no such range is 0.05 eV wide. Within that stretch it comes nearest at 2.31 eV, where ε is −0.12 + 0.35i along a, 0.12 + 0.37i along b and −0.33 + 1.9i along c."]}, "run_times": {"this_property": ["r²SCAN single point with independent-particle optics (6 atoms, 960 k-points, 40 empty bands): 18 min on 4 vCPUs (AMD EPYC)."]}}